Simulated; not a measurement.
{"material": "amorphous SiO₂/largely crystalline HfO₂ with an oxide layer of 75% Tm and 25% C", "family": "dipole layers between amorphous silica and largely crystalline hafnia", "design": {"dopant": "Tm", "codopant": "C", "share": 25}, "added_cations_1e14_per_cm2": {"C": 1.81, "Tm": 5.44}, "method": "Learned potentials made this structure. NEP89 quenched the two films, and PET-MAD relaxed them, and then, with every mass set to 25 u, melted the middle of the stack at 5000 K, held it at 3200 K for 4.5 ps, cooled it to 1400 K in 9 ps and then to 100 K, and relaxed it. r²SCAN in our DFT code at 500 eV (PAW, Γ point, dipole correction) then relaxed it for up to 12 steps, towards 0.12 eV/Å. Atoms tagged 0 stayed where the potentials put them, and those tagged 2 moved as one body. The undoped stacks' and crystalline oxides' values were calculated beforehand in our DFT code, with the same PAW files. A threshold shift is the vacuum step of a blank, which is the same stack with a layer of HfO₂, less this stack's. The learned potential is poor for open 4f shells, so it melted Lu in place of Tm, and only the DFT relaxation tells the two apart. There Tm is trivalent, with its 4f electrons held in the core, so their levels are left out of the gap. In trials with C alone, no chain of bonds joined the silica to the hafnia in 12 of 16 cells. The shift of such a cell is that of two separate faces with the oxide between them, and not of a bonded gate stack. About half of the carbon was free CO₂.", "check_against_measurements": "This method missed its check: for six elements, differences between mean shifts were 0.32 V off, where 0.25 was allowed and predicting no change gives 0.44. That supports a large change's direction, and not its size. The other quantities are unchecked. No measured shift was compared for C. No measured shift was compared for Tm.", "limits": "There is no silicon channel, gate metal or fixed charge, and the layer was put at the interface by hand. The potentials have no explicit long-range electrostatics. PET-MAD's energies favour large dipoles more than r²SCAN's do, so it probably exaggerates differences between layers. The slab's free faces can set its gap. The melt's height is fixed by an assumed volume for each oxide, which the added thickness mostly repeats.", "note": "This is one small glass. Its step scatters from glass to glass by 0.6 to 1.2 V, depending on the layer, so only the mean of many is a prediction. A state's shares are as our DFT code divides it among the atoms, and another division would give other shares.", "caution": "Some of these results are doubtful; see the notes after them.", "zero_of_the_shifts": "The blank only adds HfO₂ to HfO₂, which should shift nothing, yet its vacuum step lies 0.26 ± 0.05 V from that of the stack with no layer, for an unknown cause. So the zero of these shifts is unsure by about that much, and those from the blank were mostly more negative than the measured ones.", "threshold_shift_of_all_cells_V": {"mean": -0.318, "standard_error": 0.092, "cells": 124, "mean_from_the_stack_with_no_layer": -0.047}, "r2SCAN": {"vacuum_step_hafnia_less_silica_eV": -1.151, "slab_gap_eV": 4.542, "highest_filled_state_shares": {"O": 0.96, "Si": 0.0, "Hf": 0.04, "Tm": 0.0, "C": 0.0}, "lowest_empty_state_shares": {"O": 0.39, "Si": 0.0, "Hf": 0.61, "Tm": 0.0, "C": 0.0}, "threshold_shift_V": -0.509, "largest_force_left_eV_per_angstrom": 0.056, "dopants": {"C": {"effective_coordination_number": 2.85, "oxygen_bond_angstrom": 1.277, "share_of_its_oxygens_on_Si": 0.17, "share_of_its_oxygens_on_Hf": 0.67}, "Tm": {"effective_coordination_number": 4.66, "oxygen_bond_angstrom": 2.186, "share_of_its_oxygens_on_Si": 0.44, "share_of_its_oxygens_on_Hf": 0.39}}, "Si_O_Si_bridges": 43, "oxygens_on_one_Si": 10, "O_O_bonds": 0}, "structure_from_the_learned_potentials": {"cell_angstrom": [10.5, 10.5, 29.0], "elements": "O O O O O O Si O O O O Si O Si O O O O O O Si Si O O O Si O O Si Si O O Si O O O Si Si O O O Si O Si O Si O O O O O Si Si Si O O Si Si O Si O Si O Si O O O Si O O O Si O Hf Hf O O Hf O Hf Hf O O Hf O O Hf O O O O O Hf Hf Hf O O O O O O Hf O Hf O O O Hf O Hf O Hf Hf Hf O O Hf O O O O O O Hf O O O O O O O O Hf O O O Hf Hf O O Hf Hf O O O O Tm O O O Tm O Tm C C Tm O O O O O O Tm Tm O", "tags": "011100101001001010101011100101000010110010110100011001110010010011011101122211221122222221111111222122221222111221111121211112221121122121222111111111111111111111111", "positions_angstrom": [[5.513, 0.102, 5.327], [9.774, 0.595, 9.685], [9.527, 6.898, 13.164], [6.449, 6.637, 9.694], [1.048, 9.253, 6.09], [4.401, 6.578, 8.215], [4.31, 3.499, 9.428], [0.268, 1.223, 5.286], [6.743, 2.84, 11.153], [9.171, 1.807, 7.272], [7.974, 6.078, 5.158], [4.318, 1.78, 12.039], [6.774, 4.021, 6.136], [9.333, 6.546, 7.899], [8.197, 0.788, 11.771], [2.059, 8.61, 8.404], [9.653, 9.148, 11.738], [5.366, 3.629, 8.217], [9.161, 6.631, 9.51], [2.837, 3.448, 8.777], [5.278, 7.576, 9.109], [8.251, 4.642, 5.936], [4.281, 4.848, 10.424], [7.609, 7.77, 11.542], [1.727, 4.674, 16.028], [6.03, 10.327, 8.341], [4.247, 4.987, 6.173], [6.508, 0.376, 9.778], [10.263, 1.562, 8.424], [2.6, 8.317, 9.918], [8.074, 7.434, 7.345], [4.642, 2.486, 5.918], [9.298, 1.867, 5.652], [9.106, 3.44, 5.214], [0.378, 0.764, 12.148], [2.879, 0.58, 5.826], [6.769, 1.235, 11.162], [2.824, 5.493, 11.05], [4.71, 0.629, 7.8], [7.489, 8.835, 5.231], [1.837, 1.605, 10.265], [4.408, 0.924, 6.21], [3.205, 5.765, 12.562], [1.825, 0.506, 11.429], [7.22, 0.104, 7.287], [0.261, 4.861, 16.587], [5.75, 8.758, 8.104], [9.016, 5.047, 7.325], [2.831, 7.26, 6.27], [1.712, 4.27, 10.913], [2.008, 9.5, 10.862], [1.318, 0.357, 6.206], [1.547, 7.996, 6.997], [1.602, 3.114, 9.763], [0.678, 9.673, 18.251], [2.184, 6.789, 10.31], [7.268, 7.373, 5.911], [4.265, 6.544, 6.593], [5.577, 0.782, 12.193], [5.257, 3.793, 6.605], [1.049, 0.831, 7.743], [7.863, 6.552, 10.517], [5.643, 7.14, 5.951], [7.098, 10.354, 5.675], [4.337, 2.231, 10.441], [4.232, 8.311, 10.124], [0.276, 7.023, 7.279], [9.587, 0.185, 11.272], [7.954, 5.201, 11.399], [0.183, 3.035, 9.007], [8.124, 0.929, 5.014], [8.703, 8.189, 12.686], [7.106, 9.772, 17.97], [0.4, 1.944, 23.556], [0.401, 7.199, 23.554], [5.653, 3.097, 23.977], [9.217, 4.594, 20.336], [7.376, 9.441, 15.715], [9.154, 8.348, 23.978], [9.151, 9.784, 22.45], [2.084, 8.444, 17.677], [9.035, 10.168, 20.298], [2.145, 8.346, 23.98], [7.4, 7.2, 23.559], [7.4, 0.694, 21.969], [3.9, 0.694, 21.967], [2.151, 4.533, 22.457], [5.651, 8.348, 23.986], [9.151, 5.906, 23.927], [3.798, 7.104, 17.848], [4.096, 4.437, 18.615], [7.811, 2.166, 18.786], [3.766, 6.017, 19.713], [9.331, 3.448, 18.649], [5.99, 3.475, 18.783], [5.796, 4.798, 20.373], [7.404, 3.421, 22.162], [3.9, 5.946, 21.972], [0.404, 5.937, 21.974], [5.587, 1.811, 19.836], [0.402, 3.411, 22.165], [3.9, 7.197, 23.558], [5.648, 0.656, 23.924], [2.149, 9.782, 22.449], [3.806, 9.663, 18.185], [0.4, 8.661, 22.156], [2.153, 5.904, 23.928], [5.652, 4.537, 22.453], [3.584, 1.626, 17.972], [5.451, 8.365, 17.843], [7.886, 8.907, 13.89], [5.65, 9.785, 22.455], [9.154, 4.535, 22.456], [7.24, 0.386, 19.658], [9.164, 0.558, 15.472], [0.691, 7.272, 16.648], [3.981, 0.56, 19.73], [9.657, 5.944, 15.856], [2.148, 3.093, 23.985], [1.956, 7.355, 19.521], [3.901, 3.42, 22.168], [5.56, 9.841, 20.265], [2.21, 10.307, 20.374], [7.52, 6.138, 19.887], [0.195, 2.131, 19.097], [9.149, 0.654, 23.923], [3.901, 8.668, 22.169], [0.4, 0.687, 21.971], [4.225, 4.909, 15.248], [7.55, 4.834, 18.293], [7.399, 5.947, 21.975], [2.366, 9.523, 15.995], [0.419, 6.177, 19.94], [9.151, 3.096, 23.982], [5.649, 5.906, 23.927], [5.345, 9.84, 15.998], [7.401, 1.95, 23.552], [0.357, 0.324, 19.768], [7.4, 8.668, 22.168], [2.149, 0.652, 23.921], [3.9, 1.946, 23.553], [3.656, 0.385, 16.31], [2.128, 4.94, 20.369], [5.703, 3.398, 16.833], [6.464, 7.491, 16.365], [8.706, 2.36, 14.247], [2.684, 4.284, 13.937], [7.075, 0.949, 14.95], [7.064, 4.864, 13.983], [0.182, 5.114, 18.195], [9.105, 4.894, 13.288], [5.884, 7.2, 19.426], [3.494, 3.592, 16.804], [8.276, 1.333, 14.862], [9.984, 7.227, 16.218], [5.978, 4.467, 12.181], [9.19, 7.177, 19.768], [2.595, 2.005, 15.405], [9.954, 3.421, 16.564], [9.185, 8.147, 16.168], [0.493, 3.806, 13.758], [2.996, 0.92, 12.452], [0.343, 2.135, 14.982], [6.167, 5.293, 15.818], [4.336, 3.132, 12.915]]}, "structure_after_r2SCAN": {"cell_angstrom": [10.5, 10.5, 29.0], "elements": "O O O O O O Si O O O O Si O Si O O O O O O Si Si O O O Si O O Si Si O O Si O O O Si Si O O O Si O Si O Si O O O O O Si Si Si O O Si Si O Si O Si O Si O O O Si O O O Si O Hf Hf O O Hf O Hf Hf O O Hf O O Hf O O O O O Hf Hf Hf O O O O O O Hf O Hf O O O Hf O Hf O Hf Hf Hf O O Hf O O O O O O Hf O O O O O O O O Hf O O O Hf Hf O O Hf Hf O O O O Tm O O O Tm O Tm C C Tm O O O O O O Tm Tm O", "tags": "011100101001001010101011100101000010110010110100011001110010010011011101122211221122222221111111222122221222111221111121211112221121122121222111111111111111111111111", "positions_angstrom": [[5.513, 0.102, 5.327], [9.771, 0.601, 9.668], [9.676, 6.869, 13.048], [6.464, 6.64, 9.694], [1.048, 9.253, 6.09], [4.401, 6.578, 8.215], [4.313, 3.491, 9.421], [0.268, 1.223, 5.286], [6.787, 2.801, 11.176], [9.171, 1.807, 7.272], [7.974, 6.078, 5.158], [4.35, 1.773, 12.005], [6.774, 4.021, 6.136], [9.333, 6.546, 7.899], [8.218, 0.717, 11.773], [2.059, 8.61, 8.404], [9.728, 9.103, 11.606], [5.366, 3.629, 8.217], [9.187, 6.645, 9.503], [2.837, 3.448, 8.777], [5.287, 7.572, 9.108], [8.251, 4.642, 5.936], [4.296, 4.842, 10.395], [7.658, 7.725, 11.554], [1.988, 4.823, 15.937], [6.03, 10.327, 8.341], [4.247, 4.987, 6.173], [6.521, 0.359, 9.777], [10.263, 1.562, 8.424], [2.612, 8.317, 9.908], [8.074, 7.434, 7.345], [4.642, 2.486, 5.918], [9.298, 1.867, 5.652], [9.106, 3.44, 5.214], [0.391, 0.742, 12.14], [2.879, 0.58, 5.826], [6.798, 1.197, 11.171], [2.857, 5.508, 11.004], [4.71, 0.629, 7.8], [7.489, 8.835, 5.231], [1.836, 1.612, 10.263], [4.408, 0.924, 6.21], [3.28, 5.837, 12.489], [1.844, 0.506, 11.419], [7.22, 0.104, 7.287], [0.502, 4.938, 16.45], [5.75, 8.758, 8.104], [9.016, 5.047, 7.325], [2.831, 7.26, 6.27], [1.736, 4.284, 10.91], [2.038, 9.506, 10.854], [1.318, 0.357, 6.206], [1.547, 7.996, 6.997], [1.605, 3.12, 9.764], [0.924, 9.815, 18.091], [2.184, 6.782, 10.26], [7.268, 7.373, 5.911], [4.265, 6.544, 6.593], [5.583, 0.747, 12.177], [5.257, 3.793, 6.605], [1.049, 0.831, 7.743], [7.889, 6.531, 10.498], [5.643, 7.14, 5.951], [7.098, 10.354, 5.675], [4.359, 2.211, 10.41], [4.241, 8.3, 10.125], [0.276, 7.023, 7.279], [9.613, 0.16, 11.24], [8.012, 5.163, 11.337], [0.181, 3.036, 9.017], [8.124, 0.929, 5.014], [8.831, 8.156, 12.611], [7.365, 9.909, 17.834], [0.647, 2.089, 23.405], [0.647, 7.344, 23.403], [5.9, 3.242, 23.826], [9.452, 4.716, 20.182], [7.585, 9.516, 15.624], [9.401, 8.493, 23.828], [9.398, 9.929, 22.299], [2.307, 8.566, 17.507], [9.286, 10.3, 20.151], [2.392, 8.491, 23.829], [7.647, 7.345, 23.408], [7.647, 0.839, 21.818], [4.146, 0.839, 21.816], [2.397, 4.678, 22.306], [5.898, 8.493, 23.835], [9.398, 6.051, 23.776], [4.045, 7.251, 17.712], [4.376, 4.597, 18.479], [8.054, 2.289, 18.665], [4.0, 6.162, 19.568], [9.574, 3.555, 18.505], [6.248, 3.58, 18.663], [6.072, 4.901, 20.237], [7.651, 3.566, 22.011], [4.147, 6.091, 21.821], [0.65, 6.082, 21.823], [5.829, 1.923, 19.706], [0.649, 3.556, 22.014], [4.147, 7.342, 23.407], [5.894, 0.801, 23.773], [2.396, 9.926, 22.298], [4.018, 9.797, 18.043], [0.647, 8.806, 22.005], [2.4, 6.049, 23.777], [5.899, 4.682, 22.302], [3.79, 1.753, 17.865], [5.678, 8.513, 17.77], [8.09, 8.932, 13.817], [5.897, 9.93, 22.304], [9.401, 4.68, 22.305], [7.491, 0.514, 19.519], [9.342, 0.629, 15.366], [0.925, 7.388, 16.487], [4.214, 0.688, 19.592], [9.903, 6.016, 15.724], [2.395, 3.238, 23.834], [2.176, 7.482, 19.358], [4.148, 3.564, 22.017], [5.798, 9.955, 20.09], [2.45, 10.421, 20.231], [7.768, 6.249, 19.732], [0.442, 2.265, 18.984], [9.396, 0.799, 23.772], [4.148, 8.813, 22.018], [0.647, 0.832, 21.82], [4.497, 4.971, 15.104], [7.781, 4.955, 18.118], [7.646, 6.092, 21.824], [2.581, 9.662, 15.84], [0.656, 6.295, 19.785], [9.398, 3.241, 23.831], [5.895, 6.051, 23.776], [5.566, 9.941, 15.896], [7.648, 2.095, 23.401], [0.603, 0.447, 19.624], [7.646, 8.813, 22.017], [2.396, 0.796, 23.77], [4.146, 2.091, 23.402], [3.887, 0.496, 16.193], [2.374, 5.07, 20.215], [5.923, 3.466, 16.729], [6.696, 7.622, 16.3], [8.931, 2.42, 14.111], [2.851, 4.359, 13.888], [7.269, 1.029, 14.774], [7.264, 4.894, 13.93], [0.404, 5.224, 18.048], [9.27, 4.844, 13.189], [6.116, 7.312, 19.32], [3.734, 3.686, 16.706], [8.47, 1.401, 14.723], [10.214, 7.307, 16.08], [6.066, 4.467, 12.209], [9.43, 7.292, 19.596], [2.817, 2.122, 15.308], [10.226, 3.486, 16.437], [9.392, 8.206, 16.052], [0.7, 3.822, 13.716], [3.011, 0.941, 12.437], [0.57, 2.104, 14.864], [6.413, 5.391, 15.769], [4.406, 3.135, 12.856]]}, "notes_on_the_results": {"known_limit": "Where our DFT code holds a lanthanide's 4f shell in the core, it uses pslibrary's PAW files with an added f projector. That projector was set by agreement with VASP, so a repeat in VASP isn't wholly independent. "}, "run_times": ["melt and quench of 2 cells with the learned potential PET-MAD, 64 runs (165 atoms): 2,733 to 6,020 s each on 4 vCPUs (AMD EPYC).", "r²SCAN relaxation in our DFT code, 126 runs (165 atoms): 150 to 1,183 s each on 16 vCPUs (AMD EPYC, Intel Xeon).", "HSE06 single point in our DFT code, 4 runs (165 atoms): 540 to 1,807 s each on 16 vCPUs (AMD EPYC, Intel Xeon)."]}